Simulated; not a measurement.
{"formula": "PbO2", "space_group": "C2/m", "property": "band gap", "method": {"name": "HSE06, without phonons or spin–orbit coupling, but for the values that name the coupling", "program": "dft", "known_error": "In our tests on 27 semiconductors to which it gave under 1 eV, HSE06 missed the measured gap by 0.2 eV on average."}, "notes": ["HSE06's band edges were sought on its k-mesh, at points where the ground state's bands lie at or near their edges, and where its own levels pointed to a narrower gap. So a place that symmetry doesn't fix is usually taken from those bands, and is only rough.", "The change that spin–orbit coupling makes to the gap is from HSE06 made self-consistent with it.", "Coordinates of k are in the reciprocal axes of the conventional cell."], "caution": "The crystal's structure or ground state is in some doubt; see the notes after the results.", "structure": {"cell": {"a": 15.581, "b": 3.396, "c": 5.018, "beta": 95.19}, "sites": [["Pb", "2a", 0, 0, 0], ["Pb", "4i", 0.3413, 0, 0.4544], ["O", "4i", 0.0903, 0, 0.351], ["O", "4i", 0.2335, 0, 0.7183], ["O", "4i", 0.4302, 0, 0.149]], "relaxed_in": "r²SCAN", "starting_structure": "a calculated one from the Open Quantum Materials Database"}, "values": {"band_gap_eV": 0.75, "gap_type": "indirect", "valence_top_at": "near k = (0.53, 0.46, −0.45)", "conduction_bottom_at": "Γ", "least_direct_gap_eV": 0.84, "least_direct_gap_at": "Γ", "band_gap_with_spin_orbit_eV": 0.77, "least_direct_gap_with_spin_orbit_eV": 0.87}, "measured": ["Measured on PbO2 (β, P42/mnm): optical gap 1.7 eV."], "ground_state": {"method": "r²SCAN", "program": "dft", "energy_above_hull_meV_per_atom": 45, "band_gap_eV": 0.07, "band_gap_with_spin_orbit_eV": 0.09, "magnetic_order": "none"}, "notes_on_the_results": {"notes": ["The coupling changes the ground state's gap by at most a third, and on average narrows its direct gaps by under a third of the least one, so the bands are taken not to be inverted by it.", "The remaining notes are on the crystal's structure and ground state.", "The crystal's relaxation moved far from the starting structure.", "The crystal lies 45 meV per atom above another structure of this formula, a measured one (COD 9014175) in space group P4_2/mnm."]}, "run_times": {"this_property": ["HSE06 single point with band energies, 2 runs (9 atoms, 120 k-points, bands at 5 k-points): 11 to 14 s each on 16 vCPUs (AMD EPYC).", "HSE06+SOC single point with band energies, 2 runs (9 atoms, 120 k-points): 81 s (bands at 1 k-point) and 99 s (bands at 5 k-points) on 16 vCPUs (AMD EPYC).", "Together these used 55 vCPU-minutes."]}}